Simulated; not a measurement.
{"formula": "Ca2P2O7", "space_group": "C2/m", "property": "dielectric response", "method": {"name": "r²SCAN perturbation theory, at 0 K", "program": "dft", "known_error": "In our tests against measurements, in r²SCAN, electronic permittivities of main-group and closed-shell compounds were typically 4% too high (65 crystals), and static ones under 20 were 4% off (85, mostly measured at room temperature)."}, "notes": ["The indices and the reflectance, at normal incidence, hold well below the gap and above the vibrations, and the polarisability is by Clausius and Mossotti's relation. A single permittivity is a mean over directions, and the single index and the reflectance follow from the mean electronic permittivity. The principal indices are listed lowest first, and the birefringence is their spread.", "Tensors have x along a and y in the plane of a and b, and a Born tensor is that of the atom at its site's listed position, with a row for each direction of the field. An element's sites are numbered in the structure's order.", "The listed frequencies are harmonic, at Γ and transverse, with each degenerate set given once. Stability away from Γ wasn't calculated.", "The remaining notes are on the crystal's structure and ground state.", "The gap in r²SCAN is typically 20 to 30% too narrow, by our tests."], "caution": "The crystal's structure or ground state is in some doubt; see the notes after the results.", "values": {"static_permittivity": 7.19, "electronic_permittivity": 2.64, "ionic_permittivity": 4.55, "refractive_index": 1.62, "principal_refractive_indices": [1.61, 1.623, 1.639], "birefringence": 0.029, "reflectance_below_the_gap": 0.057, "electronic_polarisability_Å3_per_formula_unit": 12.1, "static_permittivity_tensor": [[8.09, 0, -0.79], [0, 6.67, 0], [-0.79, 0, 6.81]], "electronic_permittivity_tensor": [[2.68, 0, 0.02], [0, 2.63, 0], [0.02, 0, 2.6]], "born_charges_e": [{"site": "Ca", "mean": 2.46, "tensor": [[2.45, 0, 0.1], [0, 2.56, 0], [0.11, 0, 2.36]]}, {"site": "P", "mean": 3.75, "tensor": [[4.14, 0, -0.11], [0, 3.44, 0], [-0.14, 0, 3.67]]}, {"site": "O1", "mean": -2.02, "tensor": [[-3.98, 0, 0.8], [0, -0.91, 0], [0.77, 0, -1.16]]}, {"site": "O2", "mean": -1.74, "tensor": [[-1.59, 0, -0.68], [0, -1.41, 0], [-0.55, 0, -2.22]]}, {"site": "O3", "mean": -1.73, "tensor": [[-1.5, -0.12, 0.15], [-0.01, -2.07, 0.64], [0.1, 0.67, -1.61]]}], "infrared_active_frequencies_cm-1": [91, 99, 186, 215, 271, 305, 412, 465, 516, 520, 553, 932, 1068, 1077, 1098], "permittivity_that_each_adds": [0.34, 0.29, 0.15, 1.18, 0.75, 0.61, 0.03, 0.0, 0.35, 0.19, 0.07, 0.17, 0.07, 0.18, 0.17], "other_optical_frequencies_cm-1": [119, 168, 185, 223, 277, 314, 366, 376, 379, 524, 550, 698, 1037, 1104, 1105], "highest_polar_longitudinal_frequency_cm-1": 1217}, "measured": ["Measured on Ca2P2O7 (phase not stated): refractive index 1.585 (at 589 nm).", "Measured on Ca2P2O7 (α, P21/c): static permittivity 7.8 (ceramic, microwave frequency)."], "structure": {"cell": {"a": 6.875, "b": 9.127, "c": 4.659, "beta": 100.85}, "sites": [["Ca", "4g", 0, 0.3083, 0], ["P", "4i", 0.214, 0, 0.413], ["O", "2c", 0, 0, 0.5], ["O", "4i", 0.3599, 0, 0.7012], ["O", "8j", 0.2263, 0.1388, 0.2355]], "relaxed_in": "r²SCAN", "starting_structure": "a calculated one from the Open Quantum Materials Database"}, "ground_state": {"method": "r²SCAN", "program": "dft", "energy_above_hull_meV_per_atom": 21, "magnetic_order": "none"}, "notes_on_the_results": {"notes": ["Of the 4.55 that the ions add to the mean permittivity, 1.18 comes from the vibration at 215 cm⁻¹ (kinetic energy 67% Ca and 26% O), 0.75 from that at 271 cm⁻¹ (63% Ca and 28% O) and 0.61 from that at 305 cm⁻¹ (54% Ca and 38% O). The lowest vibration that adds 0.1 or more is at 91 cm⁻¹ (91% O), and adds 0.34. The polar vibrations' mean frequency, weighted by what each adds and taken over inverse squares, is 194 cm⁻¹.", "The lowest optical vibration's kinetic energy is 91% O, and the highest one's 58% O and 42% P.", "The structure's symmetry forbids piezoelectricity.", "The remaining notes are on the crystal's structure and ground state.", "The crystal's relaxation began in space group Cm with 11 atoms in the primitive cell, and ended within 0.03 Å of the higher symmetry of space group C2/m.", "The crystal lies 21 meV per atom above another structure of this formula, in space group P4_1."]}, "run_times": {"this_property": ["r²SCAN DFPT Γ-point phonons, permittivity and Born charges with their ground state (11 atoms, 75 k-points, further k-points of its own for the field's response): 9 s on 16 vCPUs (AMD EPYC)."]}}